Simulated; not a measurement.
{"formula": "NiIrF6", "space_group": "P-31c", "property": "Bader charges", "method": {"name": "r²SCAN+U (U = 2.4 eV on Ni), with Bader's analysis of the density", "program": "our DFT code", "known_error": "In our tests on over 100 crystals, our DFT code's and VASP's mean charges of an element differed by 0.01 e in the median, and by about 0.3 e at most, in perchlorates, where our DFT code's match a calculation with all the electrons."}, "notes": ["A Bader charge is not an oxidation state: in a salt it's usually smaller, and in an alloy it also counts how the atoms share the space.", "Our own script averages the atoms' charges, and gives any maximum of the density on a bond between two like atoms of a non-metal or metalloid to those atoms.", "The values leave out spin–orbit coupling.", "The remaining notes are on the crystal's structure and ground state.", "The ground state's two gaps alone don't show whether spin–orbit coupling has inverted the bands.", "With spin–orbit coupling a gap in r²SCAN+U is usually too narrow, unless the bands are inverted, so it needn't be nearer the real one than the gap without.", "The magnetic orders were compared without spin–orbit coupling, which is strong on Ir, and can change which is lowest.", "r²SCAN+U can choose the wrong magnetic order, or give one to a crystal that really has none."], "caution": "The crystal's structure or ground state is in some doubt; see the notes after the results.", "values": {"mean_charges_e": {"Ni": 1.55, "Ir": 2.2, "F": -0.62}, "mean_basin_volumes_Å3": {"Ni": 8.7, "Ir": 11.9, "F": 12.4}}, "structure": {"cell": {"a": 4.877, "c": 9.209}, "sites": [["Ni", "2c", "1/3", "2/3", 0.25], ["Ir", "2b", 0, 0, 0], ["F", "12i", 0.0053, 0.3258, 0.124]], "relaxed_in": "r²SCAN+U (U = 2.4 eV on Ni)", "starting_structure": "a calculated one from the Alexandria database"}, "ground_state": {"method": "r²SCAN+U", "program": "our DFT code", "energy_above_hull_meV_per_atom": 9, "magnetic_order": "ferromagnetic"}, "notes_on_the_results": {"notes": ["The remaining notes are on the crystal's structure and ground state.", "The crystal lies 9 meV per atom above another structure of this formula, one built by analogy with a form of NiRhF₆, in space group R-3.", "The crystal has moments on Ir, which has no U, and in our tests on such compounds the gap in r²SCAN+U was typically a third of HSE06's."]}, "run_times": {"this_property": ["Our DFT code, r²SCAN+U single point with Bader charges (16 atoms, 256 k-points, spin-polarised): 20 s on 16 vCPUs (AMD EPYC)."]}}